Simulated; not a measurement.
{"formula": "C14H30N2O14", "space_group": "P-1", "property": "orbital make-up of the electronic states", "method": {"name": "r²SCAN+rVV10, with Löwdin's projections of the states", "program": "our DFT code", "known_error": "In our tests on 61 crystals, our DFT code and VASP agreed within 0.05 eV on a centre and 1 point on a share nine times in ten, but another choice of orbitals often changes a share by 10 to 60% of itself, and typically moves a centre by 0.1 eV, or by 0.3 for an early metal's d and 0.7 for a metal's p."}, "notes": ["Our DFT code projects the states on free atoms' orbitals, made orthogonal by Löwdin's method, and our own script averages over energy, so counts and shares are approximate.", "A shell's centre is the mean energy of the middle 80% of its filled states, over all its element's atoms, and its marks are the means around their 10% and 90% points. Its count includes its share of the bonds, so a formally empty shell has one too.", "Energies are from the valence-band top, and states are counted down to −12 eV. A shell may have gaps between its marks, so its centre is a mean and needn't be a level. Weight in a distant band can pull a mark far out, and the centre too.", "The shares of the highest filled and the lowest empty state are means over any states that are degenerate with them. Those within 0.3 eV can differ, since a flatter band nearby can outweigh that state.", "The rest of the states lies in shells that aren't named, such as most elements' outer s, or in no orbital, as between the atoms.", "The remaining notes are on the crystal's structure and ground state.", "In a crystal of molecules, the gap in r²SCAN+rVV10 was typically 35 to 45% narrower than by G₀W₀ in our tests."], "caution": "Some of these results are doubtful; see the notes after them.", "structure": {"cell": {"a": 7.254, "b": 8.195, "c": 8.304, "alpha": 96.91, "beta": 106.25, "gamma": 91.15}, "sites": [["C", "2i", 0.0246, 0.4207, 0.3251], ["C", "2i", 0.0291, 0.0618, 0.676], ["C", "2i", 0.1702, 0.9664, 0.4459], ["C", "2i", 0.2358, 0.4391, 0.3316], ["C", "2i", 0.2554, 0.3669, 0.1587], ["C", "2i", 0.3706, 0.1197, 0.7098], ["C", "2i", 0.4675, 0.3546, 0.1664], ["H", "2i", 0.0326, 0.1669, 0.7708], ["H", "2i", 0.0727, 0.9539, 0.7394], ["H", "2i", 0.099, 0.8417, 0.0043], ["H", "2i", 0.1407, 0.2063, 0.5336], ["H", "2i", 0.194, 0.4519, 0.0681], ["H", "2i", 0.2328, 0.5132, 0.7811], ["H", "2i", 0.2202, 0.856, 0.5023], ["H", "2i", 0.2377, 0.1229, 0.096], ["H", "2i", 0.2678, 1.0073, 0.3783], ["H", "2i", 0.2791, 0.5708, 0.3535], ["H", "2i", 0.3099, 0.8387, -0.004], ["H", "2i", 0.3724, 0.2197, 0.8086], ["H", "2i", 0.3821, 0.4226, 0.5668], ["H", "2i", 0.4044, 0.0055, 0.7638], ["H", "2i", 0.4723, 0.1504, 0.6424], ["O", "2i", 0.0323, 0.6703, 0.5898], ["O", "2i", 0.0874, 0.4933, 0.7805], ["O", "2i", 0.1522, 0.2126, 0.1054], ["O", "2i", 0.2294, 0.8848, 0.0649], ["O", "2i", 0.3505, 0.3534, 0.4565], ["O", "2i", 0.4282, 0.5121, 0.7775], ["O", "2i", 0.4793, 0.7797, 0.8838], ["N", "2i", 0.1756, 0.0983, 0.5879]], "relaxed_in": "r²SCAN+rVV10", "starting_structure": "a measured one from the Crystallography Open Database"}, "values": {"filled_shells": {"C 2p": {"electrons_per_atom": 2.5, "centre_eV": -5.33, "lower_mark_eV": -9.0, "upper_mark_eV": -2.5}, "H 1s": {"electrons_per_atom": 0.6, "centre_eV": -5.66, "lower_mark_eV": -10.2, "upper_mark_eV": -2.8}, "O 2p": {"electrons_per_atom": 4.8, "centre_eV": -3.22, "lower_mark_eV": -7.6, "upper_mark_eV": -0.5}, "N 2p": {"electrons_per_atom": 3.3, "centre_eV": -6.98, "lower_mark_eV": -11.3, "upper_mark_eV": -3.2}}, "shares_within_0.3_eV_of_the_valence_band_top_percent": {"O 2p": 78, "C 2p": 16, "H 1s": 1, "N 2p": 1, "the rest": 4}, "shares_within_0.3_eV_of_the_conduction_band_bottom_percent": {"C 2p": 56, "O 2p": 32, "H 1s": 5, "the rest": 7}, "shares_of_the_highest_filled_state_percent": {"O 2p": 74, "C 2p": 21, "N 2p": 1, "H 1s": 1, "the rest": 4}, "shares_of_the_lowest_empty_state_percent": {"C 2p": 55, "O 2p": 32, "H 1s": 6, "the rest": 7}}, "ground_state": {"method": "r²SCAN+rVV10", "program": "our DFT code", "energy_above_hull_meV_per_atom": 148, "magnetic_order": "none"}, "notes_on_the_results": {"notes": ["What a shell has below the lowest energy that is counted, as in the 2s bands of N, O and F, is left out, so its count can be short. That limit may run through a band here, so the marks and centres of H 1s and N 2p may depend on it."]}, "run_times": {"this_property": ["Our DFT code, r²SCAN+rVV10 single point with density of states (60 atoms, 48 k-points, 392-point k-mesh for the density of states): 1.8 min on 16 vCPUs (AMD EPYC)."]}}